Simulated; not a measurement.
{"formula": "BiCu3S3", "space_group": "P2_12_12_1", "property": "point defect", "of": {"defect": "Pb on Bi's site"}, "method": {"name": "r²SCAN supercell at one k-point, searched from several starting structures in PBEsol, corrected for its size, and set against HSE06's band edges", "program": "VASP 6.6.1, with our DFT code for the band edges and the permittivity, and pydefect 0.10.1 for the correction", "known_error": "Twenty-four acceptors' levels were 0.26 eV from measured ones on average, and mostly too deep; formation energies were 0.5 eV off for Schottky and Frenkel pairs, nearly all in halides, and a like calculation of neutral oxygen vacancies was 0.8 eV off."}, "notes": ["Charges from +1 to −1 were calculated, in a supercell of 56 atoms whose images lie 10.2 Å apart. There, at one mean-value k-point, away from Γ, VASP relaxed ten defect structures with PBEsol, and then, with r²SCAN, the best at each charge that the defect held. A relaxation stops, often at its first step in the second functional, once it is predicted to gain under 4 meV more in the first or 8 meV in the second, and that gain is counted. One that runs out of steps may have up to 50 meV left. The size correction (after Kumagai and Oba) uses a static permittivity of 12.9 to 15.9 by axis.", "Only the nearest neighbours are listed, so longer bonds may be left out.", "The remaining notes are on the crystal's structure and ground state.", "r²SCAN puts Cu's and Ag's filled d levels too high, so such a compound's gap is typically 0.6 to 1.1 eV too narrow, and can close.", "With spin–orbit coupling a gap in r²SCAN is usually too narrow, so it needn't be nearer the real one than the gap without."], "caution": "Some of these results are doubtful; see the notes after them.", "values": {"host_band_gap_eV": 1.71, "stable_charges": [0, -1], "transition_levels": [{"charges": "0/-1", "above_valence_band_eV": 0.07, "below_conduction_band_eV": 1.64, "kind": "shallow acceptor"}], "formation_energy_with_fermi_level_at_valence_band_top_eV": {"+1": 1.5, "0": 0.92, "-1": 0.99}, "formation_energy_with_fermi_level_in_mid_gap_eV": 0.14, "growth_for_these_energies": {"favours_the_defect": "most", "chemical_potentials_from_elements_at_0_K_eV": {"Pb": -0.66, "Bi": -0.11}, "in_equilibrium_with": ["the phases into which the crystal would decompose, in its place", "elemental Cu", "solid Cu₃S₂ (structure by analogy)", "solid BiCuS₂ from the Materials Project", "solid PbS from the Materials Project"]}}, "structure": {"cell": {"a": 6.659, "b": 7.73, "c": 10.46}, "sites": [["Bi", "4a", 0.1232, 0.1961, 0.263], ["Cu", "4a", 0.0256, 0.5599, 0.5417], ["Cu", "4a", 0.0645, 0.1734, 0.5962], ["Cu", "4a", 0.1282, 0.3637, 0.9145], ["S", "4a", 0.0932, 0.8088, 0.4271], ["S", "4a", 0.1019, 0.8271, 0.0585], ["S", "4a", 0.118, 0.5514, 0.7491]], "relaxed_in": "r²SCAN", "starting_structure": "a measured one from the Crystallography Open Database"}, "ground_state": {"method": "r²SCAN", "program": "our DFT code", "energy_above_hull_meV_per_atom": 12, "magnetic_order": "none"}, "notes_on_the_results": {"notes": ["Aligned by the mean electrostatic potential, HSE06's valence-band top lies 0.70 eV below r²SCAN's, and its conduction-band bottom level with r²SCAN's, whose gap is 1.00 eV with the supercell's settings. These values leave out spin–orbit coupling, which narrows the ground state's gap by 0.38 eV. Unless it is said below, a deep level stays put while those edges move, so its depth changes by that edge's shift.", "The level (0/−1) is shallow: no deeper state of its hole was found by a search that began in PBEsol, and a hydrogen-like model with a calculated band mass of 1 free-electron masses binds it by roughly 0.072 eV. No positive state was found to be stable in the gap (though the crossing (+1/−1) lies only 0.25 eV inside the valence band).", "At a charge of −1, it has 3 S at 2.74 Å, where Bi had 3 S at 2.60 Å.", "At a charge of +1 it or the atoms near it can rearrange, but the best such structure that was found misses being stable by 0.58 eV where it comes nearest: it has 5 S at 2.73 to 3.17 Å and 1 Cu at 3.13 Å, where Bi had 3 S at 2.60 Å, and lies 0.7 Å off the site, and 2 S atoms have moved 0.8 to 1.0 Å off their sites, and two S have formed a bond of 2.24 Å.", "These energies put the crystal 12 meV per atom above its competing phases of other formulas, which is within the functional's error, so it is taken as level with them, which narrows the chemical potentials' range or fixes them.", "At a charge of −1 at least one starting structure didn't settle, or rearranged the whole cell, and is left out. Spin–orbit coupling is left out, and could move a level in the 6p shell of Pb by half an eV or more, though hardly one in its 6s shell.", "With the Fermi level less than 0.72 eV below the conduction-band bottom its energy is below zero, so it would form until it had pushed the Fermi level back.", "The remaining notes are on the crystal's structure and ground state.", "The ground state's band edges weren't searched for again with spin–orbit coupling, so its gap with that may be too wide."]}, "run_times": {"this_property": ["Our DFT code, r²SCAN single point (28 atoms, 24 k-points): 42 s on 4 vCPUs (AMD EPYC).", "Our DFT code, HSE06 single point with band energies (28 atoms, 36 k-points, bands at 4 k-points): 11 min on 32 vCPUs (Intel Xeon).", "Our DFT code, r²SCAN single point with band energies (28 atoms, 54 k-points, bands at 4 k-points): 18 s on 16 vCPUs (Intel Xeon).", "Our DFT code, r²SCAN DFPT Γ-point phonons, permittivity and Born charges with their ground state (28 atoms, 54 k-points, further k-points of its own for the field's response): 6.0 min on 16 vCPUs (AMD EPYC).", "pydefect, finite-size charge corrections, 9 runs: 2 to 3 s each on 4 vCPUs (AMD EPYC), summing to 19 s.", "Its runs, timed or not, include those on the perfect crystal, and any on an element, but not those behind its hull of competing phases."]}}